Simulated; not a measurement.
{"formula": "InS", "space_group": "P-6m2", "property": "Raman spectrum", "method": {"name": "harmonic modes at Γ, from force constants by displacements in r²SCAN+rVV10, and Born charges and Raman tensors by perturbation theory in r²SCAN, with Placzek's formula for a powder's areas at 532 nm and 300 K, off resonance", "program": "The DFT code, with our own scripts for the modes, their symmetries and their areas", "known_error": "In our tests on 40 insulators, half of 110 measured Raman lines were met within 1.4%, and nine in ten within 7%; the line of largest area was the one that is measured strongest in 8 of 10 crystals (whose spectra we took from memory), and no efficiency was set against a measured one."}, "notes": ["Strongest means of largest area. Widths aren't calculated, and a narrow line may stand taller.", "Only a few kinds of bond are examined in naming a mode's motion, so it may also stretch others.", "Stability away from Γ wasn't calculated.", "The remaining notes are on the crystal's structure and ground state.", "The gap in r²SCAN+rVV10 is typically 20 to 30% too narrow, by our tests."], "caution": "Some of these results are doubtful; see the notes after them.", "values": {"lines_allowed_by_symmetry": 11, "strongest_line_cm-1": 144, "strongest_line_percent_of_area": 63, "strongest_line_efficiency_1e-9_per_cm_per_sr": 4600, "total_efficiency_1e-9_per_cm_per_sr": 7300, "lines": [{"frequency_cm-1": 22, "symmetry": "E′", "area_percent_of_strongest": null, "kinetic_energy_and_motion": "In 79%, S 21%"}, {"frequency_cm-1": 44, "symmetry": "E″", "area_percent_of_strongest": null, "kinetic_energy_and_motion": "In 81%, S 19%"}, {"frequency_cm-1": 48, "symmetry": "E″", "area_percent_of_strongest": null, "kinetic_energy_and_motion": "In 82%, S 18%"}, {"frequency_cm-1": 137, "symmetry": "A1′", "area_percent_of_strongest": "<1", "kinetic_energy_and_motion": "In 66%, S 34%"}, {"frequency_cm-1": 144, "symmetry": "A1′", "area_percent_of_strongest": 100, "kinetic_energy_and_motion": "In 70%, S 30%"}, {"frequency_cm-1": 254, "symmetry": "E″", "area_percent_of_strongest": "<1", "kinetic_energy_and_motion": "S 81%, In 19%; stretches In–S"}, {"frequency_cm-1": 256, "symmetry": "E′", "area_percent_of_strongest": "<1", "kinetic_energy_and_motion": "S 78%, In 22%; stretches In–S"}, {"frequency_cm-1": 258, "symmetry": "E″", "area_percent_of_strongest": 6, "kinetic_energy_and_motion": "S 82%, In 18%; stretches In–S"}, {"frequency_cm-1": 260, "symmetry": "E′", "area_percent_of_strongest": "<1", "kinetic_energy_and_motion": "S 79%, In 21%; stretches In–S"}, {"frequency_cm-1": 291, "symmetry": "A1′", "area_percent_of_strongest": "<1", "kinetic_energy_and_motion": "S 66%, In 34%"}, {"frequency_cm-1": 296, "symmetry": "A1′", "area_percent_of_strongest": 50, "kinetic_energy_and_motion": "S 70%, In 30%"}], "optical_modes_by_where_symmetry_allows_them": {"Raman": "4A1′ + 4E″", "infrared": "3A2″", "Raman and infrared": "3E′"}, "mean_electronic_permittivity": 6.25}, "structure": {"cell": {"a": 3.869, "c": 16.24}, "sites": [["In", "2g", 0, 0, 0.0859], ["In", "2h", "1/3", "2/3", 0.4141], ["S", "2g", 0, 0, 0.3421], ["S", "2i", "2/3", "1/3", 0.1579]], "relaxed_in": "r²SCAN+rVV10", "starting_structure": "a guess, made by putting other elements into another crystal's structure, and relaxing or resizing it with learned potentials"}, "ground_state": {"method": "r²SCAN+rVV10", "program": "dft", "energy_above_hull_meV_per_atom": 14, "magnetic_order": "none"}, "notes_on_the_results": {"notes": ["Its lines under 50 cm⁻¹ aren't counted among the strongest, in the shares or in the efficiencies. They lie close to the laser's own line, and their areas go nearly as the inverse square of an unsure frequency. As calculated, and in percent of the strongest line above 50 cm⁻¹, those areas are 7 at 22, 1 at 44 and 41 at 48 cm⁻¹.", "In the vibration at 144 cm⁻¹, with the largest move of an atom taken as 0.1 Å, the first-order changes of length include +0.16 Å for In–In (2.79 Å long).", "For the three strongest lines above 50 cm⁻¹, the sites with at least 15% of the kinetic energy are: In2 (36%), In1 (34%) and S1 (15%) in the A1′ line at 144 cm⁻¹; S1 (41%), S2 (28%) and In2 (18%) in the A1′ line at 296 cm⁻¹; S1 (57%) and S2 (25%) in the E″ line at 258 cm⁻¹. An element's sites are numbered in the structure's order.", "With a least direct gap of only 1.21 eV in r²SCAN+rVV10, the Raman strengths are rough, and in our test a gap of 1.2 eV gave ZnO the wrong strongest line. They grow fast as a gap narrows, so any error in the gap shows in them, and a laser of 2.33 eV that is near the real gap, or above it, gives other strengths, by resonance.", "Polar modes are given at their transverse frequencies, with only the Raman area that is scattered within about 15 cm⁻¹ of those. Their longitudinal and oblique waves scatter at other frequencies, up to 316 cm⁻¹, and are left out of the lines, the total and the shares.", "The remaining notes are on the crystal's structure and ground state.", "The crystal lies 14 meV per atom above another structure of this formula, a measured one (COD 1540925) in space group Pnnm."]}, "run_times": {"this_property": ["r²SCAN+rVV10 finite-difference Γ-point phonons with their ground state (8 atoms, 128 k-points): 14 s on 16 vCPUs (AMD EPYC).", "r²SCAN DFPT permittivity and Born charges with their ground state (8 atoms, 128 k-points, 784-point k-mesh for the density and further k-points of its own for the field's response): 63 s on 16 vCPUs (Intel Xeon).", "r²SCAN DFPT Raman tensors and χ⁽²⁾ with their ground state (8 atoms, 72 k-points, 1,024-point k-mesh for the density and further k-points of its own for the field's response): 6.3 min on 16 vCPUs (Intel Xeon).", "Together these used 2.0 vCPU-hours."]}}